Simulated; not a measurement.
{"property": "core-level binding energies and their shifts (XPS)", "surface": "Mo(110), with half a layer of O in threefold hollows (2×1)", "species": "Si(nPr)Cl3 (trichloro(propyl)silane), after a reaction on the surface. It is split into C3H7Cl2Si (bonded to the surface's O) and Cl (bonded to the surface's Mo). Within the adsorbate 1 Si–Cl bond opened.", "structure_from": "r²SCAN+rVV10 in our DFT code relaxed it, after a search with a learned potential. That search was for the whole adsorbate and met this product on the way, so other products may lie lower, and the barrier to it wasn't calculated. In that functional it lies at -2.31 eV from the clean slab and the free adsorbate.", "series": ["Core levels of the products of the adsorption of Si(nPr)Cl3 on metals with adsorbed O, changing the metal, with its usual cover of O", "Core levels of the products of the adsorption of Si(nPr)Cl3 on the metals, nitrides and oxides that meet in selective deposition, changing the surface"], "slab": "The slab was cut from the bulk crystal, with 4 atomic layers. The lowest 2 are held at the bulk's places. Here its cell has 64 Mo, 8 O, Si, 3 C, 7 H and 3 Cl in all, on 1.12 nm², which makes 0.89 of the added species per nm². The pattern of O is borrowed from W(110).", "definition": "A binding energy is the energy that takes one electron out of that atom's core shell, with the other electrons relaxed and the nuclei held, as in the main line of an X-ray photoelectron spectrum (XPS). It counts from the Fermi level. For a shift from a gas, the clean face's work function is added. A shift is this line less the other, so that a positive one is a higher binding energy. Its initial-state part is the change in the depth of the shell's Kohn–Sham level without a hole, and its final-state part is the rest, which is negative where the hole is better screened. Satellites, multiplets and vibrations are left out.", "method": "Plane-wave PAW DFT in VASP 6.6.1, in r²SCAN, RPBE and PBEsol, all on that one structure, with a cutoff of 450 eV, real-space projectors, Gaussian smearing of 0.15 eV, a Γ-centred 3×3 mesh, and the Coulomb kernel cut off across the vacuum. The PAW files are Mo_sv, O, Si_GW, C, H and Cl_GW. Each energy is the difference of two self-consistent total energies, with and without the hole (ΔSCF). The hole is spherical and has no spin, and the rest of the core is frozen. The runs have no spin. The electron goes to the Fermi level. Our own classical correction, for a charge and its mirror image with the calculated dipole, takes out the repulsion of the hole's periodic images. Charges are Bader's, from critic2, and count the hole's own. They're only a rough guide to a shift, since a hole makes its atom's basin swell, and the border between two atoms of one element moves easily. So a species' gain of Bader electrons overstates what the hole draws from the slab, most of all where its atom is bonded to the surface. A bond here is a distance within about 0.4 Å of the sum of two covalent radii. For H that is 0.3 Å, so a line's fragment may be named without an H that bridges to the surface.", "scale": "The calculation gives only differences, so each functional is made to match one measured line of each element, which no shift depends on: Si 2p3/2 at 107.1 eV in SiH4 gas (our estimate from the 107.3 eV that Ozaki et al., 2016 give for Si 2p, which we take for the doublet's centre); Cl 2p3/2 at 207.39 eV in HCl gas (as given by Beach, 1985); C 1s at 290.84 eV in CH4 gas (as given by Wang and Chong, 2025); Mo 3d5/2 at 227.9 eV from the Fermi level in molybdenum (as given by the X-Ray Data Booklet); O 1s at 539.9 eV in H2O gas (as given by Ozaki et al., 2016).", "known_errors": "Our lab check was on faces of metals, clean and with atoms or small molecules. r²SCAN missed 19 measured shifts of the substrate's own top atoms by 0.07 eV on average, or 20% of their mean size (RPBE by 0.06 eV and PBEsol by 0.06 eV), and by 0.1 at most, and had the right sign in 15 of the 15 of 0.2 eV or more. It missed 34 binding energies by 0.20 eV on average, or 0.05% (RPBE by 0.26 eV and PBEsol by 0.27 eV), and by 0.7 at most. In a change of those from one species or surface to another it missed by 0.29 eV, or 23% of the changes' mean size. That met our own marks. It had no case like this one, with such a species on this sort of substrate, so these values' errors may be larger. On the molecules by which we chose the PAW files, r²SCAN's shifts differed on average from those of all-electron PySCF, whose whole core relaxes, by 0.18 eV for Si (7%; 6 molecules; 0.11 eV in the final-state part alone), 0.09 eV for Cl (3%; 7 molecules; 0.03 eV in the final-state part alone), 0.05 eV for C (1%; 10 molecules; 0.03 eV in the final-state part alone), 0.17 eV for Mo (3%; 4 molecules; 0.04 eV in the final-state part alone) and 0.03 eV for O (2%; 8 molecules; 0.05 eV in the final-state part alone). In tests on Al, Cu or Ru, a line moved by 0.02 eV on average and 0.07 at most with the holes twice as far apart, at the same coverage (6 holes, in PBEsol); by 0.01 eV on average and 0.02 at most with a finer k-mesh (6 holes, in PBEsol); by 0.04 eV on average and 0.14 at most with a cutoff of 600 eV and exact projectors (6 holes, in r²SCAN). At the top of a tall species the holes' distance moved one by 0.11 eV. No thicker slab of a metal was tested. No shift of a surface species from a free molecule was checked against measurements, and such a one also has the error of the face's vacuum level. The lines are for this coverage, and include the field of the species in the other cells. In three PBEsol tests outside metals, a quarter of the coverage moved a line by 0.14 to 0.37 eV, or 14 to 27% of the species' change to the vacuum level. A line also depends on its structure: bonds 0.02 Å shorter moved one molecule's Hf 4f by 0.22 eV.", "substrate": {"about": "Its own lines are of a hole in a supercell of 64 atoms of the bulk crystal, at the slab's calculated lattice. The scales' crystals have lattices of their own, so even a pure metal's line can differ a little from the one that sets its scale.", "binding_energy_eV": {"Mo 3d5/2": {"r²SCAN": 227.9, "RPBE": 227.9, "PBEsol": 227.9}}, "clean_face's_work_function_eV": {"r²SCAN": 5.09, "RPBE": 4.9, "PBEsol": 5.16}, "work_function_with_the_species_in_r²SCAN_eV": 4.59}, "lines": [{"line": "Si 2p3/2", "atom": "Si1", "which_is": "Si in C3H7Cl2Si, bonded to C and 2 Cl, and to O of the surface", "atoms_like_it_with_itself": 1, "bond_lengths_ang": {"C": [1.85], "Cl": [2.04, 2.06], "surface O": [1.66]}, "height_over_the_clean_face's_outermost_heavy_atom_ang": 1.9, "binding_energy_eV": {"r²SCAN": 102.6, "RPBE": 102.47, "PBEsol": 102.41}, "shifts": [{"from": "free Si(nPr)Cl3's Si bonded to C and 3 Cl", "eV": {"r²SCAN": -1.2, "RPBE": -1.3, "PBEsol": -1.19}, "initial-state_part_in_r²SCAN_eV": 0.5, "final-state_part_in_r²SCAN_eV": -1.7}], "in_r²SCAN": {"bader_charge_without_and_with_the_hole_e": [2.92, 2.32], "species'_gain_of_bader_electrons_with_the_hole": 0.55, "correction_for_the_hole's_images_already_included_eV": -0.08}}, {"line": "Cl 2p3/2", "atom": "Cl2", "which_is": "Cl, bonded to 3 Mo of the surface", "atoms_like_it_with_itself": 1, "bond_lengths_ang": {"surface Mo": [2.48, 2.56, 2.64]}, "height_over_the_clean_face's_outermost_heavy_atom_ang": 0.8, "binding_energy_eV": {"r²SCAN": 199.11, "RPBE": 199.14, "PBEsol": 199.2}, "shifts": [{"from": "free Si(nPr)Cl3's Cl bonded to Si", "eV": {"r²SCAN": -1.95, "RPBE": -2.0, "PBEsol": -1.77}, "initial-state_part_in_r²SCAN_eV": 1.13, "final-state_part_in_r²SCAN_eV": -3.08}], "in_r²SCAN": {"bader_charge_without_and_with_the_hole_e": [-0.57, -0.05], "species'_gain_of_bader_electrons_with_the_hole": 0.5, "correction_for_the_hole's_images_already_included_eV": -0.01}}, {"line": "C 1s", "atom": "C3", "which_is": "C in C3H7Cl2Si, bonded to 2 H, C and Si", "atoms_like_it_with_itself": 1, "bond_lengths_ang": {"H": [1.09, 1.1], "C": [1.53], "Si": [1.85]}, "height_over_the_clean_face's_outermost_heavy_atom_ang": 2.7, "binding_energy_eV": {"r²SCAN": 284.48, "RPBE": 284.56, "PBEsol": 284.53}, "shifts": [{"from": "free Si(nPr)Cl3's C bonded to 2 H, C and Si", "eV": {"r²SCAN": -1.04, "RPBE": -1.1, "PBEsol": -1.01}, "initial-state_part_in_r²SCAN_eV": 0.47, "final-state_part_in_r²SCAN_eV": -1.51}], "in_r²SCAN": {"bader_charge_without_and_with_the_hole_e": [-0.76, -1.42], "species'_gain_of_bader_electrons_with_the_hole": 0.31, "correction_for_the_hole's_images_already_included_eV": -0.18}}, {"line": "Cl 2p3/2", "atom": "Cl4", "which_is": "Cl in C3H7Cl2Si, bonded to Si", "atoms_like_it_with_itself": 2, "bond_lengths_ang": {"Si": [2.04]}, "height_over_the_clean_face's_outermost_heavy_atom_ang": 2.7, "binding_energy_eV": {"r²SCAN": 200.1, "RPBE": 200.1, "PBEsol": 200.03}, "shifts": [{"from": "free Si(nPr)Cl3's Cl bonded to Si", "eV": {"r²SCAN": -0.96, "RPBE": -1.04, "PBEsol": -0.95}, "initial-state_part_in_r²SCAN_eV": 0.63, "final-state_part_in_r²SCAN_eV": -1.59}], "in_r²SCAN": {"bader_charge_without_and_with_the_hole_e": [-0.75, -0.02], "species'_gain_of_bader_electrons_with_the_hole": 0.35, "correction_for_the_hole's_images_already_included_eV": -0.16}}, {"line": "C 1s", "atom": "C5", "which_is": "C in C3H7Cl2Si, bonded to 2 H and 2 C", "atoms_like_it_with_itself": 1, "bond_lengths_ang": {"H": [1.09, 1.11], "C": [1.52, 1.53]}, "height_over_the_clean_face's_outermost_heavy_atom_ang": 2.3, "binding_energy_eV": {"r²SCAN": 284.63, "RPBE": 284.68, "PBEsol": 284.61}, "shifts": [{"from": "free Si(nPr)Cl3's C bonded to 2 H and 2 C", "eV": {"r²SCAN": -1.29, "RPBE": -1.36, "PBEsol": -1.29}, "initial-state_part_in_r²SCAN_eV": 0.63, "final-state_part_in_r²SCAN_eV": -1.92}], "in_r²SCAN": {"bader_charge_without_and_with_the_hole_e": [0.01, -1.06], "species'_gain_of_bader_electrons_with_the_hole": 0.31, "correction_for_the_hole's_images_already_included_eV": -0.13}}, {"line": "C 1s", "atom": "C6", "which_is": "C in C3H7Cl2Si, bonded to 3 H and C", "atoms_like_it_with_itself": 1, "bond_lengths_ang": {"H": [1.09, 1.09, 1.09], "C": [1.52]}, "height_over_the_clean_face's_outermost_heavy_atom_ang": 2.7, "binding_energy_eV": {"r²SCAN": 284.52, "RPBE": 284.61, "PBEsol": 284.49}, "shifts": [{"from": "free Si(nPr)Cl3's C bonded to 3 H and C", "eV": {"r²SCAN": -1.17, "RPBE": -1.23, "PBEsol": -1.17}, "initial-state_part_in_r²SCAN_eV": 0.39, "final-state_part_in_r²SCAN_eV": -1.56}], "in_r²SCAN": {"bader_charge_without_and_with_the_hole_e": [0.02, -1.12], "species'_gain_of_bader_electrons_with_the_hole": 0.26, "correction_for_the_hole's_images_already_included_eV": -0.2}}, {"line": "Mo 3d5/2", "atom": "Mo7", "which_is": "surface Mo bonded to 2 O and 10 Mo, and to Cl of the species", "atoms_like_it_with_itself": 1, "bond_lengths_ang": {"O": [2.04, 2.26], "Mo": "2.68 to 3.17", "species Cl": [2.56]}, "height_over_the_clean_face's_outermost_heavy_atom_ang": -1.1, "binding_energy_eV": {"r²SCAN": 228.31, "RPBE": 228.26, "PBEsol": 228.27}, "shifts": [{"from": "the substrate's own line", "eV": {"r²SCAN": 0.41, "RPBE": 0.36, "PBEsol": 0.37}, "initial-state_part_in_r²SCAN_eV": 0.56, "final-state_part_in_r²SCAN_eV": -0.15}], "in_r²SCAN": {"bader_charge_without_and_with_the_hole_e": [0.6, 0.17], "correction_for_the_hole's_images_already_included_eV": 0.0}}, {"line": "O 1s", "atom": "O8", "which_is": "surface O bonded to 3 Mo, and to Si of the species", "atoms_like_it_with_itself": 1, "bond_lengths_ang": {"Mo": [2.17, 2.23, 2.26], "species Si": [1.66]}, "height_over_the_clean_face's_outermost_heavy_atom_ang": 0.3, "binding_energy_eV": {"r²SCAN": 531.77, "RPBE": 531.73, "PBEsol": 531.92}, "in_r²SCAN": {"bader_charge_without_and_with_the_hole_e": [-1.45, -0.92], "correction_for_the_hole's_images_already_included_eV": -0.02}}, {"line": "Mo 3d5/2", "atom": "Mo9", "which_is": "surface Mo bonded to O and 10 Mo, and to Cl of the species", "atoms_like_it_with_itself": 2, "bond_lengths_ang": {"O": [2.07], "Mo": "2.61 to 3.23", "species Cl": [2.64]}, "height_over_the_clean_face's_outermost_heavy_atom_ang": -1.1, "binding_energy_eV": {"r²SCAN": 228.1, "RPBE": 228.06, "PBEsol": 228.06}, "shifts": [{"from": "the substrate's own line", "eV": {"r²SCAN": 0.21, "RPBE": 0.16, "PBEsol": 0.16}, "initial-state_part_in_r²SCAN_eV": 0.36, "final-state_part_in_r²SCAN_eV": -0.15}], "in_r²SCAN": {"bader_charge_without_and_with_the_hole_e": [0.48, 0.04], "range_of_the_like_atoms'_initial-state_shifts_from_this_one_eV": [0.0, 0.06], "correction_for_the_hole's_images_already_included_eV": 0.0}}], "agreement_of_the_functionals": {"shifts_whose_sign_they_agree_on": 8, "shifts_whose_sign_they_disagree_on": 0, "their_mean_span": "0.09 eV, or 9% of the shifts' mean size"}, "clean_face's_top_atoms'_binding_energies_in_r²SCAN_eV": ["O bonded to 3 Mo, 0.0 Å deep: 530.12", "Mo bonded to 2 O and 10 Mo, 1.1 Å deep: 228.29", "Mo bonded to O and 10 Mo, 1.2 Å deep: 228.05", "Mo bonded to 14 Mo, 3.4 Å deep: 228.01"], "structure": {"about": "In Å, with z along the outward normal. The atoms with lines are numbered, and the rest of the species and the slab's nearest atoms follow.", "cell_ang": [[10.891, 0.0, 0.0], [-3.63, 10.268, 0.0], [0.0, 0.0, 22.0]], "atoms": ["Si1 0.00 0.00 0.00", "Cl2 2.13 2.85 -1.10", "C3 -0.89 1.43 0.75", "Cl4 1.86 -0.28 0.79", "C5 -2.38 1.51 0.40", "C6 -2.99 2.86 0.72", "Mo7 0.70 1.91 -3.01", "O8 0.19 0.18 -1.64", "Mo9 2.37 4.59 -3.07", "H -2.47 3.66 0.17", "H -2.91 3.08 1.78", "H -4.05 2.89 0.44", "H -2.92 0.71 0.91", "H -2.52 1.29 -0.68", "H -0.76 1.37 1.84", "H -0.37 2.34 0.43", "Cl -1.12 -1.70 0.29", "O -0.76 2.88 -1.95", "O 3.89 5.41 -1.93", "Mo 1.62 -0.67 -3.04", "Mo -1.25 -0.54 -3.18", "Mo 3.38 1.92 -3.04", "Mo -2.11 1.99 -3.14", "Mo -0.24 4.48 -3.09", "Mo 1.52 7.08 -3.12", "O 1.11 -2.31 -1.94", "Mo 1.61 3.21 -5.29", "Mo 3.43 5.78 -5.27", "Mo -0.21 0.63 -5.28", "O -6.02 2.82 -1.92", "O -1.63 5.42 -1.95", "Mo 5.27 4.44 -3.07", "Mo 0.69 5.78 -5.33", "Mo 4.36 7.00 -3.07", "O -5.19 0.24 -1.94", "Mo -1.10 3.20 -5.28", "Mo 2.49 0.65 -5.30", "Mo 4.32 3.21 -5.24", "Mo -4.70 1.88 -3.09", "Mo -3.80 -0.70 -3.07", "Mo 7.84 4.58 -3.13"]}, "run_times": ["the ground state of a slab in VASP, in PBEsol and then RPBE and then r²SCAN (86 atoms): 4,720 s on 16 vCPUs (Intel Xeon).", "a core hole of a slab in VASP, in PBEsol and then RPBE and then r²SCAN, 9 runs (86 atoms): 2,794 to 5,045 s each on 16 vCPUs (AMD EPYC, Intel Xeon)."]}